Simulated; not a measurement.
{"film": "amorphous In–Ga–Zn oxide (In:Ga:Zn = 1:1:2)", "defect": "one H in an oxygen vacancy", "method": "Plane-wave PAW DFT in VASP 6.6.1, with the potentials In_d, Ga_d_GW, Zn, O and H, at 450 eV, in a periodic amorphous cell of about 72 metal atoms, made self-consistent at the one k-point (¼, ¼, ¼). Each run begins with a rough one in PBEsol, which in a charged cell gives a BRMIX warning, as it starts from neutral atoms. Every run is a single point at a structure that r²SCAN relaxed in our DFT code, in a cell that a learned potential had quenched. A defect's structure is a minimum from a search about one site. It needn't be the lowest there, nor its charge the stable one. The cell has one defect for about 100 O, and a uniform background cancels any charge. Its O are matched to the perfect film's by the least movement, which also names any vacant site, and a distance from the defect is from the nearest of that site and its H. r²SCAN and LAK are meta-GGAs, and HSE06 is a screened hybrid. A hyperfine coupling, as ESR or ENDOR sees it, is between the cell's one unpaired electron and a nucleus, with the atoms at rest, scalar relativity and no spin–orbit coupling. It has an isotropic (Fermi contact) part and a dipolar one, and its principal values include both. The core's polarisation is included for O, and left out for the metals. The nuclear g-factors are 5.586 for ¹H, −0.758 for ¹⁷O, 1.231 for ¹¹⁵In, 1.344 for ⁶⁹Ga and 0.350 for ⁶⁷Zn, from PySCF's table. An atom's spin is that within its own sphere, so the atoms' spins add up to less than one, and H's small sphere holds only about 37% of a neutral H atom's. The spread is the share of the atoms over which the spin lies, by the participation ratio of their spins' sizes. The pattern's standard deviation is that in field of all the ESR lines together, resolved splittings included, from the couplings of all the cell's In, Ga and H, taken as those isotopes, over all directions, at a g of 2 and in a much greater field. It isn't one line's width, and where one nucleus gives most of it, ESR may see separate lines. In, Ga and Zn count as bonded to O within 2.65, 2.35 and 2.5 Å, and to H within 2.45, 2.2 and 2.25, and H to O within 1.3.", "film's_making": "The film is modelled by 8 cubic, periodic and stoichiometric cells of 162 atoms, with no surface and no hydrogen of their own. A learned potential cooled each from a melt, at 30 K/ps from 1,900 to 700 K, at no pressure. Most compositions were cooled more slowly, but those like this one then tend to crystallise. r²SCAN relaxed the cells to zero pressure, though a cube keeps a shear stress of about 1 GPa, and aged them: it put a vacancy (neutral, and +2) or a proton at each O, or a hydride beside each metal atom, relaxed, undid that and relaxed again, and kept any form that was over 0.04 eV lower with no O–O or metal–metal bond. A wider search can still find lower ones. A sputtered or ALD film isn't made so, and its structure may differ.", "known_errors": "Such a form is almost never the stable one, and many sites have none. Of about 2,100, 99% lay over the mean of the two neighbouring charges in HSE06, and a neutral H atom by 1.7 to 3.2 eV. In eight small radicals in r²SCAN, each element's largest principal values were on average within 3% of those of PySCF with all electrons. In another, whose spin lies in a p orbital of O, r²SCAN's isotropic part there was 50% too large, and HSE06's 4%. At a Zn with spin in its d shell, the core's term that is left out can exceed the isotropic coupling. In six defects' cells in r²SCAN, four k-points moved the largest isotropic coupling by at most 3%, though in three the gap closed, so a larger cell, which wasn't tried, might not hold the electron so. LAK's and HSE06's values are at r²SCAN's structure, and would differ at their own. No second code has repeated a film.", "lab_check": "Against the largest principal values at ten nuclei, of interstitial Zn in ZnSe, H in CaF₂, muonium in MgO and the radicals ZnH, GaO and InO, HSE06's median miss was 5%, with eight within 30%, which passes our bars of 15% and three quarters. r²SCAN's was 5%, and LAK's 6%. But the only Ga and In among them, in GaO and InO, were 46 and 68% too small in HSE06, 30 and 44% in r²SCAN, and 10 and 12% in LAK. We found no measured coupling of a vacancy, or in a film.", "series": "Hyperfine couplings: single H atoms in oxygen vacancies in amorphous In–Ga–Zn oxide (In:Ga:Zn = 1:1:2)", "cell": {"name": "cell 3, site 120", "atoms_with_no_defect": "In18 Ga18 Zn36 O90", "side_Å": 12.61, "film's_density_g/cm³": 5.67}, "charge": "0", "hydrogen_is": "H on metal", "metals_about_the_vacant_site_in_the_perfect_film": "InZn2", "atoms_within_4_Å_of_the_defect_or_described_below,_by_their_numbers_in_this_cell,_xyz_in_Å": "the vacant site: 0.16 0.08 0.38; H 161: 0.00 0.00 0.00; Zn 44: -0.79 1.43 -0.04; Zn 43: 0.22 -1.79 -0.20; In 10: 0.86 0.72 2.49; O 76: -0.85 1.82 1.93; O 93: 2.47 1.01 -0.83; O 100: 0.04 -0.86 -2.64; Zn 52: 1.25 0.66 -2.40; O 126: -1.58 -2.28 -0.58; O 123: 2.12 -2.09 -0.51; O 108: 2.73 -0.25 1.98; O 92: 0.42 3.07 -0.35; Zn 71: 3.21 -0.60 0.14; Ga 23: 0.49 -1.88 2.82; Ga 19: 2.17 2.57 0.08; O 73: -2.48 2.02 -0.70; O 150: 0.64 -3.03 1.42; O 83: 1.96 2.41 1.91; In 5: -2.08 -1.23 -2.42; O 142: -3.33 -0.51 1.05; O 97: 0.18 2.15 -2.89; O 124: -1.42 -2.06 2.94; Zn 38: -0.15 3.63 1.54; Zn 70: 1.65 -2.21 -2.74; Ga 18: -3.75 1.27 0.46; O 82: 0.52 0.86 4.49", "about_this_form": ["This form is a separate and much higher structure, and not the next lower charge's form with one electron fewer."], "electrons": "one more than O²⁻, OH⁻, H⁻ and H₂ need", "spin's_spread": {"r²SCAN": 0.05, "LAK": 0.048, "HSE06": 0.045}, "atom_with_the_most_spin_in_its_sphere": {"r²SCAN": "Ga 23", "LAK": "Ga 23", "HSE06": "Ga 23"}, "nuclei,_which_are_any_H_and_the_atoms_with_the_most_spin_or_contact_density": [{"nucleus": "¹H of atom 161", "neighbours_(and_how_many_O_each_metal_has)": "Zn at 1.63 Å (3 O), Zn at 1.82 Å (3 O); nearest O at 2.77 and 2.79 Å", "spin_in_s,_p_and_d": {"r²SCAN": "0.010 0.000 0.000", "LAK": "0.010 0.000 0.000", "HSE06": "0.009 0.000 0.000"}, "isotropic_coupling_MHz": {"r²SCAN": 39.2, "LAK": 37.7, "HSE06": 35.2}, "principal_values_MHz": {"r²SCAN": [36.6, 37.3, 43.9], "LAK": [35.1, 35.8, 42.3], "HSE06": [32.2, 32.9, 40.3]}}, {"nucleus": "⁶⁹Ga of atom 23", "neighbours": "O at 1.77, 1.82 and 1.92 Å; nearest metal In at 2.65 Å", "from_the_defect_Å": 3.15, "in_the_perfect_film": "O at 1.80, 1.84, 1.85 and 1.89 Å; nearest metal Ga at 2.93 Å", "moved_from_there_Å": 2.05, "spin_in_s,_p_and_d": {"r²SCAN": "0.063 0.098 0.015", "LAK": "0.070 0.106 0.014", "HSE06": "0.067 0.104 0.016"}, "isotropic_coupling_MHz": {"r²SCAN": 1196, "LAK": 1291, "HSE06": 1240}, "principal_values_MHz": {"r²SCAN": [1125, 1131, 1332], "LAK": [1213, 1218, 1441], "HSE06": [1166, 1171, 1382]}}, {"nucleus": "¹¹⁵In of atom 10", "neighbours": "O at 2.03, 2.10, 2.11 and 2.17 Å; nearest metal Ga at 2.65 Å", "from_the_defect_Å": 2.31, "in_the_perfect_film": "O at 2.03, 2.08, 2.12, 2.19 and 2.22 Å; nearest metal Zn at 2.99 Å", "moved_from_there_Å": 0.33, "spin_in_s,_p_and_d": {"r²SCAN": "0.051 0.059 0.019", "LAK": "0.053 0.067 0.017", "HSE06": "0.061 0.063 0.020"}, "isotropic_coupling_MHz": {"r²SCAN": 1551, "LAK": 1482, "HSE06": 1668}, "principal_values_MHz": {"r²SCAN": [1473, 1481, 1698], "LAK": [1400, 1406, 1639], "HSE06": [1583, 1591, 1829]}}, {"nucleus": "¹⁷O of atom 108", "neighbours_(and_how_many_O_each_metal_has)": "Ga at 1.82 Å (4 O), Zn at 1.93 Å (4 O), In at 2.17 Å (4 O)", "from_the_defect_Å": 3.04, "in_the_perfect_film": "Ga at 1.83 Å (4 O), Zn at 1.93 Å (4 O), In at 2.12 Å (5 O)", "moved_from_there_Å": 0.34, "spin_in_s,_p_and_d": {"r²SCAN": "0.011 0.107 0.000", "LAK": "0.011 0.106 0.000", "HSE06": "0.012 0.107 0.000"}, "isotropic_coupling_MHz": {"r²SCAN": -95, "LAK": -98, "HSE06": -97}, "principal_values_MHz": {"r²SCAN": [-74, -75, -137], "LAK": [-79, -79, -136], "HSE06": [-76, -76, -139]}}, {"nucleus": "¹⁷O of atom 82", "neighbours_(and_how_many_O_each_metal_has)": "Ga at 1.83 Å (4 O), In at 2.03 Å (4 O), In at 2.14 Å (6 O)", "from_the_defect_Å": 4.2, "in_the_perfect_film": "Ga at 1.84 Å (5 O), In at 2.03 Å (5 O), In at 2.14 Å (6 O)", "moved_from_there_Å": 0.25, "spin_in_s,_p_and_d": {"r²SCAN": "0.004 0.059 0.000", "LAK": "0.004 0.058 0.000", "HSE06": "0.005 0.057 0.000"}, "isotropic_coupling_MHz": {"r²SCAN": -36.6, "LAK": -39.0, "HSE06": -37.3}, "principal_values_MHz": {"r²SCAN": [-24.7, -25.0, -60.0], "LAK": [-28.0, -28.4, -60.6], "HSE06": [-25.6, -26.0, -60.4]}}, {"nucleus": "⁶⁷Zn of atom 44", "neighbours": "O at 1.91, 2.01 and 2.06 Å; H at 1.63 Å; nearest metal Zn at 2.78 Å", "from_the_defect_Å": 1.63, "in_the_perfect_film": "O at 1.88, 1.89, 2.01 and 2.07 Å; nearest metal Zn at 2.76 Å", "moved_from_there_Å": 0.26, "spin_in_s,_p_and_d": {"r²SCAN": "0.003 0.005 0.000", "LAK": "0.004 0.005 0.000", "HSE06": "0.003 0.005 0.000"}, "isotropic_coupling_MHz": {"r²SCAN": 15.9, "LAK": 15.6, "HSE06": 14.5}, "principal_values_MHz": {"r²SCAN": [14.9, 15.0, 18.0], "LAK": [14.5, 14.6, 17.6], "HSE06": [13.5, 13.6, 16.4]}}, {"nucleus": "⁶⁷Zn of atom 71", "neighbours": "O at 1.93, 1.96, 2.01 and 2.01 Å; nearest metal Zn at 2.68 Å", "from_the_defect_Å": 3.13, "in_the_perfect_film": "O at 1.93, 2.00, 2.02 and 2.08 Å; nearest metal Zn at 2.78 Å", "moved_from_there_Å": 0.12, "spin_in_s,_p_and_d": {"r²SCAN": "0.001 0.001 0.002", "LAK": "0.001 0.001 0.002", "HSE06": "0.001 0.001 0.001"}, "isotropic_coupling_MHz": {"r²SCAN": 4.8, "LAK": 3.6, "HSE06": 3.9}, "principal_values_MHz": {"r²SCAN": [4.1, 4.4, 5.8], "LAK": [2.9, 3.2, 4.6], "HSE06": [3.4, 3.6, 4.8]}}], "ESR_pattern's_standard_deviation_mT": {"whole": {"r²SCAN": 166.5, "LAK": 161.0, "HSE06": 178.6}, "without_the_nucleus_that_adds_most": {"r²SCAN": 48.0, "LAK": 51.7, "HSE06": 49.7}}, "run_times": ["r²SCAN single point with spin, and hyperfine couplings, in VASP (162 atoms): 1,700 s on 16 vCPUs (Intel Xeon).", "LAK single point with spin, and hyperfine couplings, in VASP (162 atoms): 1,963 s on 16 vCPUs (AMD EPYC).", "HSE06 single point with spin, and hyperfine couplings, in VASP (162 atoms): 3,219 s on 32 vCPUs (Intel Xeon)."]}